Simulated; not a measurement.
{"material": "monolayer GaS on Al(110)", "family": "contacts to monolayer semiconductors", "design": {"channel": "GaS", "contact": "Al", "face": "(110)"}, "system": "monolayer GaS on Al(110)", "channel": "GaS", "contact": "Al", "contact_structure": "fcc", "contact_face": "(110)", "method": "One unstrained sheet on a slab of the contact, relaxed in r²SCAN+rVV10 by our DFT code, with 0.1 eV of Gaussian smearing, from a structure that the learned potential PET-MAD had chosen and relaxed. The free sheet's HSE06 band edges, with spin–orbit shifts from r²SCAN in VASP, are placed by the electrostatic potential at the sheet's innermost atoms. The values are the cells' weighted mean.", "check_against_measurements": {"summary": "Against published spectra of 18 monolayers on clean conductors (such as those of Bruix et al.), hole barriers were 0.20 eV off (root mean square, and 0.64 at worst), and the change from one channel to another 0.13 eV off, while three monolayer transistors' electron barriers (Xing et al. and Liu et al.) were 0.16 to 0.63 eV under the calculated ones. The change from one contact to another is much less sure: in those spectra it was 0.23 eV off, no better than predicting no change (0.20), and in devices, mostly of thicker flakes that were calculated as one sheet, it was 0.34 eV off against 0.42, a gain that rests on one laboratory's series, with only 5 of 14 large calculated changes measured at half their size or more. One more measured contact gave no result, as its relaxation didn't settle. A later comparison, with one spectrum each of MoSSe, WSSe, PtTe₂, phosphorene, arsenene and PbI₂ (such as that of Sakano et al.), was worse: their hole barriers were 0.38 eV off (0.73 for phosphorene), and a change of channel 0.41 eV, against 0.73 for predicting none. Beyond those, only the dichalcogenides of Mo and W, PtSe₂, InSe and GaSe were compared. The other properties, the metallic compounds and most of the other contacts weren't.", "properties": {"electron barrier": {"bar": "missed, with an error of 0.23 eV in a change of contact in spectra, against 0.20 for predicting no change, though it met the bar in devices and, over all the spectra, for a change of channel", "least_change_taken_as_resolved": "0.45 eV"}, "hole barrier": {"bar": "missed, with an error of 0.23 eV in a change of contact in spectra, against 0.20 for predicting no change, though it met the bar in devices and, over all the spectra, for a change of channel", "least_change_taken_as_resolved": "0.45 eV"}}, "failed": {"a barrier's change between two contacts, against spectra": "an error in a change of 0.23 eV, against a bar of 0.40 and 0.20 for predicting no change, though it beat that against devices"}}, "limits": "This is an ideal, clean and static contact to an undoped sheet, unlike a metal that is evaporated straight onto one. The free sheet's edges are moved rigidly, which leaves out the contact's screening of the gap and the mixing of their states. Barriers read from transistors can be far lower. Only pure Fe, Co and Ni have spin, and no charge density wave is looked for, though a contact's free top layer can relax into one. The sheet can shift one thin slab's work function by up to about 0.3 eV.", "definitions": "The electron barrier is the sheet's conduction edge less the Fermi level, and the hole barrier the Fermi level less its valence edge. The spacing is between the two facing planes of atoms. The work of separation parts the two without letting either relax.", "free_sheet": {"structure": "GaSe type", "lattice_A": [3.576, 3.576], "ionisation_energy_eV": 6.808, "electron_affinity_eV": 3.534}, "values": {"electron_barrier_eV": 0.487, "hole_barrier_eV": 2.788, "work_function_of_slab_underside_eV": 4.01, "vacuum_level_change_on_adding_sheet_eV": 0.028, "rigid_work_of_separation_J_per_m2": 0.31, "spacing_between_outer_planes_A": 2.984}, "cells": [{"contact_thickness": "6 planes", "contact_strains": [0.0196, -0.0345], "area_A2": 88.59, "weight": 0.5, "values": {"electron_barrier_eV": 0.474, "hole_barrier_eV": 2.8, "work_function_of_slab_underside_eV": 3.947, "vacuum_level_change_on_adding_sheet_eV": 0.084, "rigid_work_of_separation_J_per_m2": 0.329, "spacing_between_outer_planes_A": 2.841}, "largest_force_eV_per_A": 0.027, "structure_from_learned_potential": {"cell_A": [[-1.788, 9.291, 0.0], [-8.94, -3.097, 0.0], [0.0, 0.0, 28.533]], "symbols": ["Ga", "Ga", "S", "S", "Ga", "Ga", "S", "S", "Ga", "Ga", "S", "S", "Ga", "Ga", "S", "S", "Ga", "Ga", "S", "S", "Ga", "Ga", "S", "S", "Ga", "Ga", "S", "S", "Ga", "Ga", "S", "S", "Al", "Al", "Al", "Al", "Al", "Al", "Al", "Al", "Al", "Al", "Al", "Al", "Al", "Al", "Al", "Al", "Al", "Al", "Al", "Al", "Al", "Al", "Al", "Al", "Al", "Al", "Al", "Al", "Al", "Al", "Al", "Al", "Al", "Al", "Al", "Al", "Al", "Al", "Al", "Al", "Al", "Al", "Al", "Al", "Al", "Al", "Al", "Al"], "positions_A": [[-8.62, 7.568, 20.445], [-8.603, 7.583, 17.985], [-8.609, 9.632, 21.524], [-8.611, 9.628, 16.878], [-10.398, 10.669, 20.455], [-10.398, 10.657, 18.0], [-10.4, 12.737, 21.533], [-10.385, 12.716, 16.886], [-5.02, 7.581, 20.437], [-5.029, 7.598, 17.971], [-5.026, 9.641, 21.514], [-5.04, 9.678, 16.856], [-6.823, 10.671, 20.453], [-6.836, 10.691, 17.994], [-6.818, 12.737, 21.528], [-6.824, 12.75, 16.877], [-8.609, 13.762, 20.455], [-8.603, 13.754, 18.01], [-8.602, 15.842, 21.504], [-8.603, 15.835, 16.896], [-1.455, 7.574, 20.456], [-1.439, 7.551, 17.994], [-1.46, 9.638, 21.531], [-1.466, 9.612, 16.848], [-3.238, 10.673, 20.444], [-3.251, 10.698, 17.972], [-3.249, 12.733, 21.525], [-3.243, 12.746, 16.852], [-5.032, 13.773, 20.451], [-5.031, 13.754, 17.988], [-5.034, 15.838, 21.526], [-5.015, 15.841, 16.854], [-4.464, -1.569, 13.944], [-8.258, -0.302, 13.987], [0.02, 0.072, 14.165], [-3.749, 1.109, 14.044], [-7.632, 2.39, 13.972], [-3.115, 3.817, 13.994], [-6.951, 5.045, 13.92], [-2.519, 6.556, 14.139], [-4.674, 5.795, 12.729], [-6.744, -2.298, 12.738], [-9.26, 4.308, 12.77], [-2.167, -0.788, 12.775], [-6.008, 0.406, 12.724], [-1.534, 1.913, 12.734], [-5.354, 3.08, 12.711], [-0.922, 4.685, 12.716], [-3.129, 3.871, 11.194], [-6.928, 5.032, 11.194], [-7.599, 2.323, 11.194], [-2.458, 6.581, 11.194], [-4.47, -1.548, 11.194], [0.0, 0.0, 11.194], [-3.799, 1.161, 11.194], [-8.269, -0.387, 11.194], [-1.564, 1.936, 9.826], [-5.364, 3.097, 9.826], [-6.034, 0.387, 9.826], [-0.894, 4.645, 9.826], [-4.693, 5.807, 9.826], [-9.163, 4.258, 9.826], [-2.235, -0.774, 9.826], [-6.705, -2.323, 9.826], [0.0, 0.0, 8.316], [-3.799, 1.161, 8.316], [-4.47, -1.548, 8.316], [-8.269, -0.387, 8.316], [-3.129, 3.871, 8.316], [-7.599, 2.323, 8.316], [-2.458, 6.581, 8.316], [-6.928, 5.032, 8.316], [-9.163, 4.258, 7.0], [-2.235, -0.774, 7.0], [-4.693, 5.807, 7.0], [-6.705, -2.323, 7.0], [-1.564, 1.936, 7.0], [-6.034, 0.387, 7.0], [-0.894, 4.645, 7.0], [-5.364, 3.097, 7.0]]}, "structure_after_dft": {"cell_A": [[-1.788, 9.291, 0.0], [-8.94, -3.097, 0.0], [0.0, 0.0, 28.533]], "symbols": ["Ga", "Ga", "S", "S", "Ga", "Ga", "S", "S", "Ga", "Ga", "S", "S", "Ga", "Ga", "S", "S", "Ga", "Ga", "S", "S", "Ga", "Ga", "S", "S", "Ga", "Ga", "S", "S", "Ga", "Ga", "S", "S", "Al", "Al", "Al", "Al", "Al", "Al", "Al", "Al", "Al", "Al", "Al", "Al", "Al", "Al", "Al", "Al", "Al", "Al", "Al", "Al", "Al", "Al", "Al", "Al", "Al", "Al", "Al", "Al", "Al", "Al", "Al", "Al", "Al", "Al", "Al", "Al", "Al", "Al", "Al", "Al", "Al", "Al", "Al", "Al", "Al", "Al", "Al", "Al"], "positions_A": [[-8.607, 7.588, 20.419], [-8.594, 7.597, 17.983], [-8.602, 9.655, 21.487], [-8.609, 9.648, 16.879], [-10.393, 10.687, 20.419], [-10.393, 10.674, 17.984], [-10.404, 12.748, 21.5], [-10.386, 12.739, 16.89], [-5.027, 7.588, 20.422], [-5.029, 7.598, 17.983], [-5.02, 9.654, 21.49], [-5.04, 9.674, 16.865], [-6.808, 10.688, 20.421], [-6.827, 10.693, 17.988], [-6.813, 12.75, 21.503], [-6.826, 12.754, 16.878], [-8.609, 13.775, 20.434], [-8.602, 13.765, 18.002], [-8.607, 15.847, 21.492], [-8.601, 15.844, 16.899], [-1.463, 7.592, 20.431], [-1.443, 7.572, 17.994], [-1.457, 9.658, 21.494], [-1.461, 9.63, 16.863], [-3.238, 10.687, 20.406], [-3.25, 10.7, 17.968], [-3.243, 12.749, 21.485], [-3.242, 12.754, 16.867], [-5.034, 13.786, 20.419], [-5.039, 13.764, 17.979], [-5.033, 15.845, 21.503], [-5.016, 15.845, 16.867], [-4.47, -1.571, 13.993], [-8.268, -0.336, 14.011], [0.012, 0.036, 14.133], [-3.778, 1.122, 14.059], [-7.607, 2.352, 14.002], [-3.126, 3.834, 14.007], [-6.927, 5.022, 13.97], [-2.49, 6.567, 14.104], [-4.68, 5.806, 12.723], [-6.728, -2.318, 12.746], [-9.212, 4.282, 12.745], [-2.201, -0.78, 12.759], [-6.019, 0.387, 12.721], [-1.55, 1.913, 12.728], [-5.356, 3.078, 12.698], [-0.908, 4.666, 12.711], [-3.129, 3.871, 11.213], [-6.928, 5.032, 11.213], [-7.599, 2.323, 11.213], [-2.458, 6.581, 11.213], [-4.47, -1.548, 11.213], [0.0, 0.0, 11.213], [-3.799, 1.161, 11.213], [-8.269, -0.387, 11.213], [-1.564, 1.936, 9.832], [-5.364, 3.097, 9.832], [-6.034, 0.387, 9.832], [-0.894, 4.645, 9.832], [-4.693, 5.807, 9.832], [-9.163, 4.258, 9.832], [-2.235, -0.774, 9.832], [-6.705, -2.323, 9.832], [0.0, 0.0, 8.344], [-3.799, 1.161, 8.344], [-4.47, -1.548, 8.344], [-8.269, -0.387, 8.344], [-3.129, 3.871, 8.344], [-7.599, 2.323, 8.344], [-2.458, 6.581, 8.344], [-6.928, 5.032, 8.344], [-9.163, 4.258, 7.026], [-2.235, -0.774, 7.026], [-4.693, 5.807, 7.026], [-6.705, -2.323, 7.026], [-1.564, 1.936, 7.026], [-6.034, 0.387, 7.026], [-0.894, 4.645, 7.026], [-5.364, 3.097, 7.026]]}}, {"contact_thickness": "7 planes", "contact_strains": [0.0196, -0.0345], "area_A2": 88.59, "weight": 0.5, "values": {"electron_barrier_eV": 0.5, "hole_barrier_eV": 2.775, "work_function_of_slab_underside_eV": 4.072, "vacuum_level_change_on_adding_sheet_eV": -0.027, "rigid_work_of_separation_J_per_m2": 0.29, "spacing_between_outer_planes_A": 3.127}, "largest_force_eV_per_A": 0.014, "structure_from_learned_potential": {"cell_A": [[-1.788, 9.291, 0.0], [-8.94, -3.097, 0.0], [0.0, 0.0, 30.036]], "symbols": ["Ga", "Ga", "S", "S", "Ga", "Ga", "S", "S", "Ga", "Ga", "S", "S", "Ga", "Ga", "S", "S", "Ga", "Ga", "S", "S", "Ga", "Ga", "S", "S", "Ga", "Ga", "S", "S", "Ga", "Ga", "S", "S", "Al", "Al", "Al", "Al", "Al", "Al", "Al", "Al", "Al", "Al", "Al", "Al", "Al", "Al", "Al", "Al", "Al", "Al", "Al", "Al", "Al", "Al", "Al", "Al", "Al", "Al", "Al", "Al", "Al", "Al", "Al", "Al", "Al", "Al", "Al", "Al", "Al", "Al", "Al", "Al", "Al", "Al", "Al", "Al", "Al", "Al", "Al", "Al", "Al", "Al", "Al", "Al", "Al", "Al", "Al", "Al"], "positions_A": [[-8.622, 7.57, 21.952], [-8.607, 7.583, 19.494], [-8.611, 9.636, 23.027], [-8.611, 9.63, 18.387], [-10.401, 10.671, 21.958], [-10.4, 10.66, 19.504], [-10.402, 12.738, 23.036], [-10.39, 12.719, 18.392], [-5.023, 7.583, 21.946], [-5.03, 7.599, 19.482], [-5.028, 9.644, 23.02], [-5.039, 9.678, 18.368], [-6.824, 10.674, 21.957], [-6.836, 10.692, 19.499], [-6.82, 12.74, 23.03], [-6.827, 12.752, 18.384], [-8.612, 13.765, 21.96], [-8.608, 13.755, 19.514], [-8.605, 15.843, 23.011], [-8.605, 15.837, 18.406], [-1.457, 7.576, 21.959], [-1.445, 7.556, 19.499], [-1.462, 9.64, 23.035], [-1.464, 9.616, 18.36], [-3.239, 10.676, 21.948], [-3.249, 10.699, 19.478], [-3.251, 12.736, 23.029], [-3.245, 12.747, 18.359], [-5.033, 13.775, 21.953], [-5.032, 13.761, 19.494], [-5.035, 15.839, 23.031], [-5.021, 15.846, 18.364], [-4.472, -1.566, 15.442], [-8.255, -0.316, 15.477], [0.018, 0.054, 15.615], [-3.761, 1.118, 15.525], [-7.624, 2.379, 15.469], [-3.118, 3.825, 15.482], [-6.947, 5.039, 15.42], [-2.51, 6.566, 15.59], [-4.682, 5.799, 14.189], [-6.735, -2.306, 14.196], [-9.233, 4.292, 14.212], [-2.19, -0.782, 14.222], [-6.015, 0.403, 14.179], [-1.541, 1.916, 14.196], [-5.356, 3.084, 14.167], [-0.913, 4.674, 14.177], [-3.129, 3.871, 12.689], [-6.928, 5.032, 12.689], [-7.599, 2.323, 12.689], [-2.458, 6.581, 12.689], [-4.47, -1.548, 12.689], [0.0, 0.0, 12.689], [-3.799, 1.161, 12.689], [-8.269, -0.387, 12.689], [-1.564, 1.936, 11.253], [-5.364, 3.097, 11.253], [-6.034, 0.387, 11.253], [-0.894, 4.645, 11.253], [-4.693, 5.807, 11.253], [-9.163, 4.258, 11.253], [-2.235, -0.774, 11.253], [-6.705, -2.323, 11.253], [0.0, 0.0, 9.822], [-3.799, 1.161, 9.822], [-4.47, -1.548, 9.822], [-8.269, -0.387, 9.822], [-3.129, 3.871, 9.822], [-7.599, 2.323, 9.822], [-2.458, 6.581, 9.822], [-6.928, 5.032, 9.822], [-9.163, 4.258, 8.346], [-2.235, -0.774, 8.346], [-4.693, 5.807, 8.346], [-6.705, -2.323, 8.346], [-1.564, 1.936, 8.346], [-6.034, 0.387, 8.346], [-0.894, 4.645, 8.346], [-5.364, 3.097, 8.346], [-7.599, 2.323, 7.0], [-2.458, 6.581, 7.0], [-3.129, 3.871, 7.0], [-6.928, 5.032, 7.0], [0.0, 0.0, 7.0], [-4.47, -1.548, 7.0], [-8.269, -0.387, 7.0], [-3.799, 1.161, 7.0]]}, "structure_after_dft": {"cell_A": [[-1.788, 9.291, 0.0], [-8.94, -3.097, 0.0], [0.0, 0.0, 30.036]], "symbols": ["Ga", "Ga", "S", "S", "Ga", "Ga", "S", "S", "Ga", "Ga", "S", "S", "Ga", "Ga", "S", "S", "Ga", "Ga", "S", "S", "Ga", "Ga", "S", "S", "Ga", "Ga", "S", "S", "Ga", "Ga", "S", "S", "Al", "Al", "Al", "Al", "Al", "Al", "Al", "Al", "Al", "Al", "Al", "Al", "Al", "Al", "Al", "Al", "Al", "Al", "Al", "Al", "Al", "Al", "Al", "Al", "Al", "Al", "Al", "Al", "Al", "Al", "Al", "Al", "Al", "Al", "Al", "Al", "Al", "Al", "Al", "Al", "Al", "Al", "Al", "Al", "Al", "Al", "Al", "Al", "Al", "Al", "Al", "Al", "Al", "Al", "Al", "Al"], "positions_A": [[-8.664, 7.515, 22.045], [-8.663, 7.525, 19.612], [-8.659, 9.584, 23.107], [-8.659, 9.578, 18.512], [-10.446, 10.615, 22.027], [-10.45, 10.614, 19.59], [-10.451, 12.674, 23.114], [-10.455, 12.679, 18.51], [-5.083, 7.516, 22.047], [-5.087, 7.523, 19.614], [-5.079, 9.584, 23.111], [-5.084, 9.59, 18.521], [-6.867, 10.614, 22.033], [-6.877, 10.625, 19.598], [-6.869, 12.677, 23.112], [-6.881, 12.684, 18.501], [-8.661, 13.704, 22.042], [-8.665, 13.698, 19.608], [-8.662, 15.772, 23.114], [-8.665, 15.777, 18.54], [-1.512, 7.515, 22.045], [-1.511, 7.509, 19.61], [-1.511, 9.58, 23.119], [-1.511, 9.573, 18.517], [-3.291, 10.616, 22.034], [-3.298, 10.628, 19.598], [-3.294, 12.681, 23.103], [-3.298, 12.682, 18.499], [-5.086, 13.709, 22.028], [-5.094, 13.704, 19.59], [-5.085, 15.768, 23.116], [-5.09, 15.781, 18.514], [-4.471, -1.55, 15.364], [-8.27, -0.37, 15.382], [0.003, 0.005, 15.422], [-3.8, 1.157, 15.39], [-7.597, 2.334, 15.381], [-3.13, 3.857, 15.384], [-6.926, 5.025, 15.364], [-2.462, 6.575, 15.411], [-4.688, 5.805, 14.071], [-6.712, -2.325, 14.076], [-9.173, 4.262, 14.062], [-2.226, -0.773, 14.075], [-6.035, 0.391, 14.06], [-1.56, 1.928, 14.066], [-5.361, 3.092, 14.047], [-0.898, 4.652, 14.061], [-3.129, 3.871, 12.576], [-6.928, 5.032, 12.576], [-7.599, 2.323, 12.576], [-2.458, 6.581, 12.576], [-4.47, -1.548, 12.576], [0.0, 0.0, 12.576], [-3.799, 1.161, 12.576], [-8.269, -0.387, 12.576], [-1.564, 1.936, 11.144], [-5.364, 3.097, 11.144], [-6.034, 0.387, 11.144], [-0.894, 4.645, 11.144], [-4.693, 5.807, 11.144], [-9.163, 4.258, 11.144], [-2.235, -0.774, 11.144], [-6.705, -2.323, 11.144], [0.0, 0.0, 9.716], [-3.799, 1.161, 9.716], [-4.47, -1.548, 9.716], [-8.269, -0.387, 9.716], [-3.129, 3.871, 9.716], [-7.599, 2.323, 9.716], [-2.458, 6.581, 9.716], [-6.928, 5.032, 9.716], [-9.163, 4.258, 8.246], [-2.235, -0.774, 8.246], [-4.693, 5.807, 8.246], [-6.705, -2.323, 8.246], [-1.564, 1.936, 8.246], [-6.034, 0.387, 8.246], [-0.894, 4.645, 8.246], [-5.364, 3.097, 8.246], [-7.599, 2.323, 6.902], [-2.458, 6.581, 6.902], [-3.129, 3.871, 6.902], [-6.928, 5.032, 6.902], [0.0, 0.0, 6.902], [-4.47, -1.548, 6.902], [-8.269, -0.387, 6.902], [-3.799, 1.161, 6.902]]}}], "run_times": ["starting structure from the learned potential PET-MAD, 2 runs (80 to 88 atoms): 45 to 51 s each on 16 vCPUs (AMD EPYC).", "r²SCAN+rVV10 relaxation in our DFT code, 2 runs (80 to 88 atoms): 185 to 310 s each on 16 vCPUs (AMD EPYC).", "r²SCAN+rVV10 single point in our DFT code, 2 runs (80 to 88 atoms): 57 to 89 s each on 60 vCPUs (AMD EPYC, Intel Xeon).", "r²SCAN+rVV10 single points on the whole and its two parts in our DFT code, 2 runs (80 to 88 atoms): 124 to 144 s each on 16 vCPUs (AMD EPYC, Intel Xeon)."]}